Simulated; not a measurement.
{"formula": "CaLa4Y15", "space_group": "P4/mmm", "property": "magnetic ground state among collinear orders", "method": {"name": "r²SCAN", "program": "dft", "known_error": "On metals with no moment on V to Ni or in an f shell in our tests, it told rightly whether a magnet has a net moment or is an antiferromagnet in 4 of 7, gave moments to 7 of 18 that have no magnetic order, and made weak magnets' moments several times too large. Its competing phases and elements may have used any of our builds. Put on one zero, their energies agreed within 0.13 meV per atom in nine of ten, but about one magnetic run in fifty ended in another state."}, "notes": ["The moments are spins alone, and a site's is that within a sphere whose radius is about 0.4 of its atom's shortest bond.", "A label such as Y1 counts that element's sites, in the structure's order.", "r²SCAN can give a metal moments that are too large, or that the real one lacks, and can choose the wrong order."], "caution": "Some of these results are doubtful; see the notes after them.", "structure": {"cell": {"a": 5.174, "c": 26.13}, "sites": [["Ca", "1a", 0, 0, 0], ["La", "2g", 0, 0, 0.2022], ["La", "2g", 0, 0, 0.4003], ["Y", "1c", 0.5, 0.5, 0], ["Y", "2e", 0, 0.5, 0.5], ["Y", "2h", 0.5, 0.5, 0.2009], ["Y", "2h", 0.5, 0.5, 0.4], ["Y", "4i", 0, 0.5, 0.1038], ["Y", "4i", 0, 0.5, 0.3011]], "relaxed_in": "r²SCAN", "starting_structure": "a calculated one from the Alexandria database"}, "values": {"magnetic_order": "antiferromagnetic", "kind_of_order_is_decided_in_this_method": true, "net_moment_μB_per_formula_unit": 0.0, "site_moments_μB": {"Y1": [0.72, -0.72], "Y2": [0.29, -0.29], "Y5": [0.21, -0.21]}, "list_of_orders": [{"order": "spins opposed in all of the Y1–Y1 pairs at 5.27 Å (0.4 μB on only 1/7 of the Y)", "energy_meV_per_magnetic_atom": -200}, {"order": "the ground state's order (spins opposed in half of the Y2–Y2 pairs at 3.73 Å, half of the Y1–Y5 pairs at 3.73 Å, all of the Y1–Y1 pairs at 5.27 Å, 4/5 of the Y5–Y5 pairs at 5.27 Å and all of the Y2–Y5 pairs at 9.98 Å)", "energy_meV_per_magnetic_atom": -185}, {"order": "spins opposed in half of the Y2–Y2 pairs at 3.73 Å, half of the Y1–Y5 pairs at 3.73 Å, all of the Y1–Y1 pairs at 5.27 Å, all of the Y5–Y5 pairs at 5.27 Å and all of the Y2–Y5 pairs at 9.98 Å", "energy_meV_per_magnetic_atom": -78}, {"order": "spins opposed in none of the Y2–Y2 pairs at 3.73 Å, none of the Y1–Y5 pairs at 3.73 Å, none of the Y1–Y1 pairs at 5.27 Å, none of the Y5–Y5 pairs at 5.27 Å and all of the Y2–Y5 pairs at 9.98 Å (0.5 μB on Y)", "energy_meV_per_magnetic_atom": 0}]}, "ground_state": {"method": "r²SCAN", "program": "dft", "energy_above_hull_meV_per_atom": 56}, "notes_on_the_results": {"notes": ["By their coarse meshes of k-points, the list's energies can be several meV off.", "Spins are opposed in all of the Y1–Y1 pairs at 5.17 Å and in none at 7.32 Å. The spins form alternating (110) layers, 3.7 Å apart.", "This is the lowest state found from 27 collinear starts. The list's distances and energies, per magnetic atom, are from rougher runs with fewer k-points, on the structure relaxed from parallel spins. With the two compared states relaxed and with the full k-points, this state lies 191 meV per magnetic atom below parallel spins. The order that is lowest in the list has no final run to set against this one, so the pattern of the opposed spins is in doubt. The list leaves out further states, from −76 up. The atoms that count as magnetic here are 7% of the Y.", "In its magnetic order, a distortion strains the crystal by up to 0.2% and shifts atoms by up to 0.02 Å, which is averaged out in the structure that is given."]}}